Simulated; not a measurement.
{"formula": "KHC3O2", "space_group": "P2_1/c", "property": "electric field gradients and quadrupole couplings", "method": {"name": "r²SCAN", "program": "dft", "known_error": "In our tests on 74 crystals, 83 quadrupole couplings of various elements lay typically 10% from the measured ones, and within 25% four times in five, though small ones can be far off."}, "notes": ["The gradients are for atoms at rest. Vzz is the tensor's principal value of largest size. A coupling is the size of eQVzz/h, for the isotope's tabulated quadrupole moment Q (Stone, IAEA, INDC(NDS)-0833, 2021). A site's number counts its element's sites in the structure's order.", "Our tests had no ²H. Where water or a CH₃, NH₃ or NH₄ group turns, a measured coupling is an average, and can be far smaller.", "The remaining notes are on the crystal's structure and ground state.", "The gap in r²SCAN is typically 20 to 30% too narrow, by our tests."], "structure": {"cell": {"a": 3.93, "b": 11.183, "c": 8.36, "beta": 103.4}, "sites": [["K", "4e", 0.2435, 0.1642, 0.46], ["H", "4e", 0.3204, 0.6546, 0.6852], ["C", "4e", 0.3001, 0.6055, 0.4348], ["C", "4e", 0.4025, 0.5894, 0.6053], ["C", "4e", 0.4057, 0.5103, 0.3226], ["O", "4e", 0.1316, 0.6951, 0.367], ["O", "4e", 0.3172, 0.5278, 0.17]], "relaxed_in": "r²SCAN", "starting_structure": "a measured one from the Crystallography Open Database"}, "values": {"sites": {"K": {"Vzz_1e21_V_per_m2": 0.67, "asymmetry": 0.33, "Vzz_axis": "at 58° to its shortest bond (to O)", "isotope": "39K", "quadrupole_coupling_size_MHz": 0.981, "highest_NQR_line_MHz": 0.5}, "H": {"Vzz_1e21_V_per_m2": 2.8, "asymmetry": 0.11, "isotope": "2H", "quadrupole_coupling_size_MHz": 0.194, "highest_NQR_line_MHz": 0.151}, "C1": {"Vzz_1e21_V_per_m2": 4.08, "asymmetry": 0.51}, "C2": {"Vzz_1e21_V_per_m2": -0.47, "asymmetry": 0.07}, "C3": {"Vzz_1e21_V_per_m2": 4.21, "asymmetry": 0.48}, "O1": {"Vzz_1e21_V_per_m2": -15.3, "asymmetry": 0.28, "isotope": "17O", "quadrupole_coupling_size_MHz": 9.47, "highest_NQR_line_MHz": 2.8}, "O2": {"Vzz_1e21_V_per_m2": -15.3, "asymmetry": 0.28, "isotope": "17O", "quadrupole_coupling_size_MHz": 9.45, "highest_NQR_line_MHz": 2.79}}}, "ground_state": {"method": "r²SCAN", "program": "dft", "energy_above_hull_meV_per_atom": 223, "magnetic_order": "none"}, "run_times": {"this_property": ["r²SCAN single point with electric field gradients (28 atoms, 120 k-points): 9 s on 16 vCPUs (AMD EPYC)."]}}